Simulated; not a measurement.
{"what": "The least recoil energy that knocks H₂O off a surface, as in sputtering and in the ion step of plasma atomic layer etching", "surface": "a rearranged form of amorphous InGaZnO₄ with OH, then modified (added HCl: 1 in the cell, or 0.9 per nm²)", "kick": "It's given to the group H₂O, led by its O, along the outward normal. All its atoms get the same velocity, whereas a real collision usually hits one. Of a recoil of the O alone, only 89% would be the motion of the group as a whole, so its threshold could be quite different.", "series": "Other records change the material, its ending, the modifier, its coverage, the kicked atoms or the angle.", "method": "Born–Oppenheimer molecular dynamics in plane-wave PAW DFT, with r²SCAN in VASP, a cutoff of 400 eV and no dipole correction. So these trajectories have PREC = Accurate, a tolerance of 2e-6 eV for the electrons, and steps at most two thirds as long. The cell has Γ alone, Gaussian smearing of 0.08 eV, whose free energy it follows, and the PAW files Cl, Ga_d, H, In_d, O and Zn.", "search": "The kicked atoms are given one common velocity, and the rest start still, at 0 K. Velocity Verlet moves them on VASP's forces, with no thermostat and a time step that keeps each move under about 0.1 Å. As bonds stretch, the electrons are solved again from spin-polarised starts, and a lower state is taken. A trial near the threshold then goes back to about where that state became the lower. The energy that it still gains is added to the outward motion of the kicked atoms and their ligands. A trial ends once the leading atom has turned back, or has come clear, with whatever it carries, by 2.5 Å more than the covalent radii's sum and at least 4 Å, or by 0.8 Å less once it's over the whole slab and pulled by under 0.2 eV/Å. One that does neither in 1.6 ps or 1,050 steps, or that nears the slab's next image, counts as not leaving. One that is clear counts as leaving if it has energy to spare. That is its kinetic energy along the normal, less the binding that remains and the numerical drift of the total energy, of which a hot molecule, or one with atoms that weren't kicked, is charged only its rise's share. The binding comes from the slab and the fragment calculated apart, each neutral and as it stands. Kicks are tried until one that takes it off and one that doesn't lie within 6%. That assumes that a stronger kick never does less, which can fail where the atom runs into others or can take them with it. Where that seemed likely, a weaker kick was tried too.", "limits": "This is one site and one direction, and counts only the first flight. What leaves is taken to be neutral, and the electrons stay in their lowest state that was found. Their total spin is free to change, which a real flight may be too quick for, and would then cost more. There are no vibrations, which would spread the threshold, and no spin–orbit coupling, which would lower it for a heavy open-shell atom. It isn't the ion energy at which sputtering begins, since an ion passes on only part of its energy, and that has to be turned outwards.", "check_against_measurements": "Three thresholds in r²SCAN were checked against electron-beam damage. A threshold's largest part is the energy to free an atom, which was checked by 24 elements' cohesive energies, without zero-point or spin–orbit terms. In r²SCAN those are a mean of 0.36 eV (6%) off, and the differences between elements 0.51 eV (25%), of which 94% have the right sign. The three thresholds meet the marks that were set beforehand, and those differences miss theirs, of 20%. Neither check has a surface of this sort, so it's unchecked.", "slab": "Ga₁₂In₁₂Zn₁₂ClH₁₅O₅₅, over 116 Å². The slab was cut from a glass that the learned potential PET-MAD-S 1.6 quenched from the melt, and that r²SCAN+rVV10 relaxed to zero stress. Its lower part is held, and carries three split water molecules. That potential placed the water, and annealed the slab, and r²SCAN+rVV10 then chose among several forms. This is one patch of 1.2 nm² of one glass, whose sites differ from each other and from other patches'. All that, and any count in its name, describes the surface as it was first made. A further search with nothing added, on learned potentials and then in DFT, found a rearranged form, which is the start here. Its energy against the first, in eV a cell, is -0.44 in r²SCAN+rVV10, -0.20 in RPBE and -0.43 in rev-vdW-DF2. Back bonds broken: 3 Ga–O, 2 In–O and 1 Zn–O. New ones: 2 In–O, 1 Ga–O and 1 Zn–O. A real surface needn't have this form. The modified layer is the lowest, in r²SCAN+rVV10 in our DFT code, of those that learned potentials proposed after 3,932 trial structures. A plasma leaves a layer that is less ordered, and often thicker. Its lattice is r²SCAN+rVV10's, from our DFT code. Its free atoms were relaxed in r²SCAN in VASP, to a largest force of 0.03 eV/Å.", "threshold_in_r²SCAN": {"eV": 1.6, "between_eV": [1.557, 1.642], "found": "as the middle of those two kicks, to within 2.7%", "the_O_leaves_just_above_it_as": "H₂O", "ratio_to_the_frozen_removal_energy": 1.01}, "the_kicked_atoms": {"about": "In r²SCAN, before the kick. Bonds are judged by distance, up to 1.25 times the covalent radii's sum, but none is counted between a compound's cations, and only one for an H on a non-metal. Bader's charges scatter by about 0.1 e between like atoms.", "kicked_mass_Da": 18.0, "depth_of_the_O_under_the_highest_atom_Å": 1.97, "bonds_to_the_rest_Å": {"O–Zn": [2.05]}, "bonds_within_the_group_Å": {"O–H": [0.97, 1.0]}, "Bader_charges_e": {"the_kicked_O": -1.35, "the_whole_group": 0.02, "mean_of_the_atoms_that_hold_it": {"Zn": 1.35}}, "the_slab's_gap_on_these_k_points_eV": 2.09}, "frozen_removal_energy": {"about": "The energy to take the kicked atoms far away with every atom frozen, theirs and the slab's, as single points on the r²SCAN structure. The slab and the free atoms are each neutral, and each the lowest that a few starting spins led to. The other methods start from r²SCAN's electronic states, and only rVV10 has long-range dispersion. Nothing relaxes, so it's more than a desorption energy.", "eV": {"r²SCAN": 1.59, "r²SCAN+rVV10": 1.76, "PBEsol": 1.55, "RPBE": 0.85, "HSE06": 1.38}, "the_methods": "agree that it costs energy", "spread_eV": 0.91, "spread_%_of_r²SCAN's": 57.2, "moments_in_r²SCAN_μB": {"free H₂O": 0, "the slab that is left": 0.0}}, "trials_in_r²SCAN": [{"kick_eV": 1.476, "outcome": "the O turned back", "after_fs": 297, "steps_calculated": 297, "highest_rise_of_the_group's_centre_Å": 3.41, "drift_of_the_total_energy_%_of_the_kick": -0.7}, {"kick_eV": 1.557, "outcome": "the O turned back", "after_fs": 344, "steps_calculated": 344, "highest_rise_of_the_group's_centre_Å": 4.09, "drift_of_the_total_energy_%_of_the_kick": -0.7}, {"kick_eV": 1.642, "outcome": "H₂O leaves", "after_fs": 229, "steps_calculated": 229, "highest_rise_of_the_group's_centre_Å": 4.37, "kinetic_energy_along_the_normal_eV": 0.09, "binding_that_remains_eV": 0.08, "spare_eV": 0.01, "drift_of_the_total_energy_%_of_the_kick": -0.9}, {"kick_eV": 1.845, "outcome": "H₂O leaves", "after_fs": 142, "steps_calculated": 142, "highest_rise_of_the_group's_centre_Å": 3.85, "kinetic_energy_along_the_normal_eV": 0.35, "binding_that_remains_eV": 0.11, "spare_eV": 0.24, "drift_of_the_total_energy_%_of_the_kick": -0.7}], "the_slowest_flight_that_left": {"about": "In r²SCAN, after the kick of 1.642 eV. The rise, the kinetic energy and the pull are along the normal, for the centre of mass of the kicked atoms with any ligands that hung on them, less any that have broken away. Their moment is that within the PAW spheres, which hold only part of it.", "columns": ["fs", "rise_Å", "kinetic_energy_eV", "the_cell's_potential_energy_eV", "pull_back_eV_per_Å", "moment_μB"], "rows": [[13.0, 0.52, 1.32, 0.27, 0.91, 0.0], [27.0, 1.01, 0.93, 0.62, 0.66, 0.0], [45.0, 1.52, 0.64, 0.91, 0.5, 0.0], [66.0, 2.02, 0.43, 1.08, 0.33, 0.0], [91.0, 2.51, 0.32, 1.12, 0.15, 0.0], [120.0, 3.01, 0.24, 1.02, 0.15, 0.0], [153.0, 3.5, 0.17, 1.0, 0.13, 0.0], [194.0, 4.01, 0.12, 1.1, 0.09, 0.0]], "hardest_pull_eV_per_Å": 0.91, "at_a_rise_of_Å": 0.52, "as_H₂O_comes_clear": {"angle_from_the_normal_deg": 38, "kinetic_energy_of_its_sideways_motion_eV": 0.05, "kinetic_energy_of_its_rotation_and_vibration_eV": 0.01, "kinetic_energy_of_the_slab_eV": 0.26, "largest_move_of_an_atom_of_the_slab_Å": 1.03}}, "tests_of_the_method": {"The frozen removal energy in r²SCAN on a shifted 2×2 mesh": {"eV": 1.59, "difference_eV": 0.0, "difference_%": 0.1}}, "structure": {"about": "In Å, with atoms counted from 0.", "cell": [[10.829, 0.0, 0.0], [0.318, 10.751, 0.0], [0.0, 0.0, 25.8]], "symbols": ["O", "O", "Zn", "Zn", "O", "In", "In", "O", "O", "O", "Zn", "O", "O", "In", "Ga", "Ga", "O", "O", "O", "O", "O", "Zn", "O", "In", "In", "O", "O", "O", "O", "In", "O", "In", "Zn", "O", "Ga", "Zn", "In", "O", "Zn", "O", "O", "H", "H", "O", "H", "H", "O", "H", "H", "In", "O", "O", "O", "O", "Ga", "O", "O", "Zn", "O", "O", "Ga", "O", "O", "O", "O", "Ga", "Ga", "In", "Zn", "O", "Zn", "In", "In", "Ga", "O", "O", "O", "O", "Ga", "O", "O", "Zn", "O", "Zn", "O", "O", "O", "O", "O", "Ga", "O", "Ga", "Ga", "O", "O", "O", "O", "H", "H", "H", "H", "Cl", "H", "H", "H", "H", "H"], "positions": [[8.868, 9.608, 3.05], [4.489, 2.702, 5.114], [3.717, 7.121, 3.902], [6.086, 3.032, 4.03], [6.423, 4.947, 3.963], [3.377, 4.463, 5.578], [2.622, 1.39, 5.402], [1.716, 3.176, 5.243], [3.888, 10.652, 4.162], [0.259, 7.92, 5.051], [0.766, 6.134, 4.088], [2.601, 5.678, 4.016], [10.501, 5.272, 5.447], [7.698, 0.346, 4.124], [4.83, 9.322, 5.173], [9.493, 8.29, 4.071], [5.386, 7.717, 4.442], [3.435, 8.628, 6.243], [8.09, 4.944, 6.619], [6.345, 10.305, 5.376], [8.415, 7.617, 5.45], [1.709, 9.127, 5.236], [9.246, 10.39, 5.787], [6.727, 6.307, 5.645], [10.23, 7.105, 6.838], [7.258, 2.042, 5.269], [2.184, 5.177, 7.183], [3.678, 0.929, 7.12], [9.913, 2.411, 6.734], [0.573, 3.853, 6.89], [4.987, 5.459, 6.582], [7.68, 9.351, 6.783], [4.381, 7.154, 7.381], [0.994, 0.127, 5.881], [10.218, 0.599, 6.681], [8.079, 2.971, 6.749], [5.629, 1.426, 6.6], [6.286, 7.765, 7.385], [2.419, 8.978, 7.968], [6.467, 2.804, 7.964], [10.09, 6.826, 2.95], [9.985, 6.903, 2.0], [9.552, 5.044, 5.396], [6.706, 1.677, 2.732], [6.159, 1.301, 2.038], [6.772, 5.285, 3.134], [2.513, 8.651, 3.381], [1.832, 8.44, 2.737], [3.297, 10.146, 3.561], [2.346, 5.432, 9.238], [0.552, 8.505, 7.815], [3.362, 7.395, 8.976], [10.419, 5.431, 8.205], [7.144, 5.671, 9.205], [10.296, 9.282, 9.115], [8.776, 8.262, 8.452], [6.615, 0.109, 8.014], [5.753, 4.592, 8.211], [2.396, 10.41, 9.175], [1.434, 2.344, 8.178], [2.824, 1.245, 8.738], [9.822, 0.314, 8.546], [4.245, 4.521, 9.455], [3.434, 1.872, 10.387], [8.802, 3.04, 9.451], [8.779, 4.885, 8.796], [7.115, 7.508, 9.043], [7.345, 1.402, 9.425], [4.263, 7.993, 10.642], [4.766, 6.456, 11.908], [9.45, 0.711, 12.096], [1.91, 2.569, 11.936], [10.704, 2.134, 9.496], [4.638, 3.244, 10.687], [7.099, 5.18, 12.494], [8.266, 8.182, 12.1], [0.434, 1.13, 11.255], [10.215, 6.521, 12.856], [7.842, 3.8, 11.48], [7.988, 0.073, 10.931], [1.055, 3.922, 10.45], [10.24, 8.451, 12.478], [8.904, 2.595, 12.465], [1.791, 10.139, 11.0], [3.742, 3.842, 12.272], [6.404, 2.767, 10.872], [6.159, 8.479, 10.239], [9.189, 5.162, 10.857], [11.046, 8.918, 10.739], [8.438, 6.378, 12.268], [0.478, 3.937, 12.975], [7.112, 9.479, 11.493], [0.155, 5.265, 11.586], [10.299, 10.144, 13.422], [5.76, 10.114, 12.525], [2.905, -1.604, 11.794], [1.426, 6.463, 10.857], [1.091, 7.39, 10.72], [5.963, 10.901, 13.043], [3.576, -1.079, 12.275], [9.689, 3.062, 12.828], [2.439, 1.237, 13.878], [5.662, 6.039, 12.055], [11.125, 10.396, 13.86], [4.152, 3.58, 13.11], [4.129, 5.751, 12.121], [0.57, 4.292, 13.869]], "held_atoms": [0, 1, 2, 3, 4, 5, 6, 7, 8, 9, 10, 11, 12, 13, 14, 15, 16, 17, 18, 19, 20, 21, 22, 23, 24, 25, 26, 27, 28, 29, 30, 31, 32, 33, 34, 35, 36, 37, 38, 39, 40, 41, 42, 43, 44, 45, 46, 47, 48], "kicked_atoms": [69, 102, 105], "direction_of_the_kick": [0, 0, 1], "moves_of_over_0.2_Å_by_the_end_of_the_trial_at_1.642_eV": {"O 58": [0.48, -0.18, 0.16], "Zn 68": [-0.09, 0.88, -0.53], "O 69": [0.76, 0.09, 4.44], "O 74": [0.2, -0.12, 0.49], "Ga 78": [-0.01, -0.04, 0.32], "H 99": [-0.15, -0.22, 0.15], "Cl 101": [-0.14, -0.27, -0.12], "H 102": [0.0, 0.32, 3.36], "H 104": [-0.09, 0.63, -0.05], "H 105": [1.6, 1.73, 4.31]}}, "run_times": ["r²SCAN relaxation in VASP (107 atoms): 1,637 s on 32 vCPUs (AMD EPYC).", "single point in VASP (r²SCAN), 6 runs (104 to 107 atoms): 109 to 872 s each on 32 vCPUs (AMD EPYC, Intel Xeon).", "single points of a free atom or molecule in VASP, in several spin states (r²SCAN), 3 runs (3 atoms): 44 to 84 s each on 16 vCPUs (AMD EPYC, Intel Xeon).", "a leg of a r²SCAN trajectory in VASP, 31 runs (107 atoms): 2,446 to 5,506 s each on 32 vCPUs (AMD EPYC, Intel Xeon).", "single points in VASP (r²SCAN, r²SCAN+rVV10, PBEsol, RPBE), 2 runs (104 to 107 atoms): 150 to 209 s each on 32 vCPUs (AMD EPYC).", "single points of a free atom or molecule in VASP, in several spin states (r²SCAN, r²SCAN+rVV10, PBEsol, RPBE) (3 atoms): 79 s on 16 vCPUs (Intel Xeon).", "r²SCAN single point in VASP, with Bader's charges by critic2 (107 atoms): 182 s on 32 vCPUs (AMD EPYC).", "single points in VASP (r²SCAN, HSE06), 2 runs (104 to 107 atoms): 616 to 762 s each on 32 vCPUs (AMD EPYC, Intel Xeon).", "single points of a free atom or molecule in VASP, in several spin states (r²SCAN, HSE06) (3 atoms): 103 s on 16 vCPUs (Intel Xeon)."]}